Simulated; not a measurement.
{"formula": "C8H21Cl2NOPdS2", "space_group": "P-1", "property": "Bader charges", "method": {"name": "r²SCAN+rVV10, with Bader's analysis of the density", "program": "our DFT code", "known_error": "In our tests on over 100 crystals, our DFT code's and VASP's mean charges of an element differed by 0.01 e in the median, and by about 0.3 e at most, in perchlorates, where our DFT code's match a calculation with all the electrons."}, "notes": ["Sites are numbered by element in the order of the structure's list, and are given only where an element's atoms differ by 0.05 e or more.", "A Bader charge is not an oxidation state: in a salt it's usually smaller, and in an alloy it also counts how the atoms share the space.", "Our own script averages the atoms' charges, and gives any maximum of the density on a bond between two like atoms of a non-metal or metalloid to those atoms.", "The remaining notes are on the crystal's structure and ground state.", "In a crystal of molecules, the gap in r²SCAN+rVV10 was typically 35 to 45% narrower than by G₀W₀ in our tests."], "values": {"mean_charges_e": {"N": -1.05, "H": 0.13, "Pd": 0.52, "C": 0.01, "O": -1.23, "S": 0.09, "Cl": -0.67}, "charges_of_unlike_sites_e": {"H1": 0.03, "H2": 0.1, "H3": 0.04, "H4": 0.11, "H5": 0.59, "H6": 0.08, "H7": 0.08, "H8": 0.08, "H9": 0.09, "H10": 0.04, "H11": 0.03, "H12": 0.06, "H13": 0.59, "H14": 0.09, "H15": 0.04, "H16": 0.05, "H17": 0.11, "H18": 0.46, "H19": 0.06, "H20": 0.03, "H21": 0.09, "C1": 0.3, "C2": -0.11, "C3": -0.12, "C4": 0.3, "C5": -0.03, "C6": -0.03, "C7": -0.11, "C8": -0.11, "Cl1": -0.57, "Cl2": -0.77}, "mean_basin_volumes_Å3": {"N": 9.4, "H": 5.7, "Pd": 19.6, "C": 9.1, "O": 20.4, "S": 21.2, "Cl": 33.4}}, "structure": {"cell": {"a": 5.098, "b": 11.299, "c": 12.571, "alpha": 86.48, "beta": 89, "gamma": 77.21}, "sites": [["N", "2i", 0.207, 0.2691, 0.3577], ["H", "2i", -0.0053, 0.268, 0.855], ["H", "2i", 0.0284, 0.138, 0.4412], ["H", "2i", 0.0381, 0.8404, 0.698], ["H", "2i", 0.0518, 0.4271, 0.6345], ["H", "2i", 0.0858, 0.8135, 0.3848], ["H", "2i", 0.0879, 0.5285, 0.8574], ["H", "2i", 0.0849, 0.1277, 0.1297], ["H", "2i", 0.1189, 0.6313, 0.5554], ["H", "2i", 0.1537, 0.5282, 0.0642], ["H", "2i", 0.1581, 0.62, 0.6953], ["H", "2i", 0.1195, 0.9175, 0.0561], ["H", "2i", 0.1202, 0.9126, 0.1967], ["H", "2i", 0.2196, 0.1781, 0.62], ["H", "2i", 0.2483, 0.4861, 0.4255], ["H", "2i", 0.2484, 0.3229, 0.7815], ["H", "2i", 0.2595, 0.3109, 0.9222], ["H", "2i", 0.3044, 0.9628, 0.3438], ["H", "2i", 0.336, 0.2663, 0.4215], ["H", "2i", 0.3613, 0.0858, 0.0439], ["H", "2i", 0.4244, 0.8648, 0.1251], ["H", "2i", 0.5136, 0.0458, 0.4025], ["Pd", "2i", 0.4274, 0.2889, 0.2227], ["C", "2i", 0.014, 0.6224, 0.6313], ["C", "2i", 0.0377, 0.5384, 0.1382], ["C", "2i", 0.1033, 0.4893, 0.3618], ["C", "2i", 0.1164, 0.1528, 0.3626], ["C", "2i", 0.1247, 0.3328, 0.8536], ["C", "2i", 0.2331, 0.9313, 0.1255], ["C", "2i", 0.2726, 0.0608, 0.1194], ["C", "2i", 0.3561, 0.0513, 0.3433], ["O", "2i", 0.085, 0.129, 0.6294], ["S", "2i", 0.2979, 0.4962, 0.2394], ["S", "2i", 0.4821, 0.9194, 0.7832], ["Cl", "2i", 0.327, 0.6909, 0.9307], ["Cl", "2i", 0.4865, 0.7102, 0.4303]], "relaxed_in": "r²SCAN+rVV10", "starting_structure": "a measured one from the Crystallography Open Database"}, "ground_state": {"method": "r²SCAN+rVV10", "program": "our DFT code", "energy_above_hull_meV_per_atom": 93, "magnetic_order": "none"}, "run_times": {"this_property": ["Our DFT code, r²SCAN+rVV10 single point with Bader charges (72 atoms, 64 k-points): 72 s on 16 vCPUs (Intel Xeon)."]}}